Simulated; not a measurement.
{"formula": "NiRh6Pt", "space_group": "C2/m", "property": "plasma frequency and Fermi velocity", "method": {"name": "r²SCAN", "program": "The DFT code and BoltzTraP2 26.3.1", "known_error": "In our tests on 28 metals, its plasma frequencies missed the measured ones by 13% in the median and were mostly too high, most of all in the magnets Fe and FeSn, at 1.7 and 2.6 times the measured."}, "notes": ["These are the figures of the magnetic order that is given, and can change much with that order.", "The remaining notes are on the crystal's structure and ground state.", "r²SCAN can give a metal moments that are too large, or that the real one lacks, and can choose the wrong order."], "caution": "Some of these results are doubtful; see the notes after them.", "structure": {"cell": {"a": 8.48, "b": 3.789, "c": 7.576, "beta": 116.53}, "sites": [["Ni", "2a", 0, 0, 0], ["Rh", "4i", 0.2457, 0, 0.3677], ["Rh", "4i", 0.2526, 0, 0.8807], ["Rh", "4i", 0.5002, 0, 0.7554], ["Pt", "2c", 0, 0, 0.5]], "relaxed_in": "r²SCAN", "starting_structure": "a calculated one from the Alexandria database"}, "values": {"plasma_frequency_eV": null, "rms_fermi_velocity_1e5_m_per_s": null, "resistivity_times_mean_free_path_1e-16_ohm_m2": null}, "ground_state": {"method": "r²SCAN", "program": "dft", "energy_above_hull_meV_per_atom": 37, "magnetic_order": "antiferromagnetic"}, "notes_on_the_results": {"notes": ["The sums over the Fermi surface are at 300 K, without spin–orbit coupling. The plasma frequency is Drude's, unscreened. All electrons are taken to have one mean free path λ, which isn't calculated. Correlations that make electrons heavier are left out. The figures below failed a check, so they are only a guide, and aren't given as values.", "The plasma frequency is 4.10 eV at 14° from c, 4.07 along b and 3.75 at 14° from the normal to the bc plane, with a root mean square of 3.98. The root-mean-square velocity is 2.52 × 10⁵ m/s. On their own k-mesh, these sums have 1.30 states per eV and atom at the Fermi level.", "The resistivity times λ is 8.38 × 10⁻¹⁶ Ω m² along b, 8.58 at 4° from [10−1] and 9.59 at 4° from [101], with a harmonic mean of 8.82.", "These figures aren't quite converged: between the two densest k-meshes that were used, the lowest, the middle and the highest plasma frequency differ by 0.08, 0.15 and 0.15 eV, and their root mean square by 3%.", "These figures fail our check of the slopes at some points, where the interpolated ones are about 6% too shallow."]}, "run_times": {"this_property": ["r²SCAN single point with band energies, 96 runs (16 atoms, 480 k-points, spin-polarised): from 32 s (bands at 111 k-points) to 4.5 min (bands at 301 k-points) on 16 vCPUs, summing to 3.4 h.", "BoltzTraP2, band interpolation and Boltzmann transport, 4 runs (16 atoms, 36 bands): from 6 s (111 irreducible k-points) to 27 s (2,100 irreducible k-points) on 4 vCPUs (AMD EPYC), summing to 50 s.", "BoltzTraP2, band interpolation and Boltzmann transport, 2 runs (16 atoms, 36 bands): 2.3 min (5,670 irreducible k-points) and 15 min (16,550 irreducible k-points) on 32 vCPUs (AMD EPYC).", "Together these used 63 vCPU-hours."]}}